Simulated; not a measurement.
{"material": "amorphous Sn₆₄Ge₂₁In₁₅ oxide", "family": "amorphous oxide semiconductors", "design": {"base": "Sn", "second": "In", "second_percent": 15, "third": "Ge", "third_percent": 21, "fourth": null, "fourth_percent": 0}, "nominal_atomic_percent": {"Ge": 7.18, "In": 5.13, "O": 65.81, "Sn": 21.88}, "method": "The learned potential PET-MAD-S 1.6 cooled 6 melts of about 101 atoms (starting temperature 3300 to 4000 K) at 73 to 88 K/ps, with its pressure corrected to DFT's, to 45% of their starting temperature, and then to 300 K in a few ps. r²SCAN+rVV10 then relaxed each glass's atoms and volume at 0 K. Springs kept the hot anions from pairing. So fast a quench leaves more disorder than a real glass has, and the composition may really crystallise or unmix. VASP then calculated the cells in r²SCAN+rVV10 at one k-point, without spin. A cell counts as relaxed if no force is over 0.15 eV/Å. A learned potential proposes how the ions follow a strain or a field, and directions in which it slides are pinned. That can leave one cell's modulus a fifth too high. The moduli are Voigt's averages, an upper bound. Neighbours are counted within 1.32 times the cation's usual distance to its three nearest anions, and their means are over the cations. The mean bond length averages each kind of bond's median. The formation energy is from the elements' crystals and molecules, whose runs had their own cutoff and k-meshes, with no correction. The electrons' responses are plain r²SCAN's. ε∞ is from our DFT code, by perturbation theory on a 3×3×3 mesh, with the cells as VASP had relaxed them. The ions' part of κ is VASP's, with Born charges from a finite field at one k-point. The spectrum is VASP's, of independent electrons on a 3×3×3 mesh, with the empty bands raised by HSE06's shift. Tauc's line is fitted where α is 30,000 to 200,000 per cm, and no gap is given where it ends well below the cells' lowest transitions. The index is at 633 nm, from our DFT code's ε∞, with that spectrum's dispersion.", "check_against_measurements": {"summary": "Against measurements on dense films and bulk glasses of oxides and oxynitrides, this method's mean error, and its root-mean-square error in a change, were: density 1% low and 5% (45 cases); Young's modulus 18% low and 21% (29 cases); index 1% high and 3% (34 cases); dielectric constant κ 3% low and 37% (76 cases); Tauc gap 13% low and 23% (31 cases, and 1 with no value). Over amorphous materials of all sorts, they were 1% high and 2% for 50 bond lengths, and 1% high and 13% for 53 coordination numbers. No formation energy or thermal conductivity was compared. Those cases had ε∞ from VASP's finite field at one k-point, so the index and κ with our DFT code's ε∞ haven't been compared with measurements.", "properties": {"density": {"bar": "met", "least_change_taken_as_resolved": "12%"}, "Young's modulus": {"bar": "missed, with an error in a change of 21% (23% among films), against a bar of 11% and 64% for predicting no change", "least_change_taken_as_resolved": "26%"}, "refractive index": {"bar": "missed, with an error in a change of 4.1% among films, against a bar of 3.5% and 19% for predicting no change", "least_change_taken_as_resolved": "7%"}, "dielectric constant κ": {"bar": "missed, with an error in a change of 37% (45% among films), against a bar of 15% and 90% for predicting no change", "least_change_taken_as_resolved": "57%"}, "mean bond length": {"bar": "missed, with an error in a change of 2.7% among films, against a bar of 2% and 22% for predicting no change", "least_change_taken_as_resolved": "4%"}, "mean coordination number": {"bar": "missed, with an error in a change of 13% (15% among films), against a bar of 10% and 69% for predicting no change", "least_change_taken_as_resolved": "17%"}}}, "density_g_per_cm3": {"mean": 6.205, "standard_error": 0.053, "cells": 6}, "youngs_modulus_gpa": {"mean": 110.989, "standard_error": 2.388, "cells": 6}, "refractive_index": {"mean": 2.077, "standard_error": 0.02, "cells": 4}, "static_dielectric_constant": {"mean": 13.795, "standard_error": 0.206, "cells": 4}, "tauc_gap_ev": {"mean": 2.41, "standard_error": 0.084, "cells": 4}, "mean_coordination": {"mean": 5.57, "standard_error": 0.035, "cells": 6}, "mean_bond_length_angstrom": {"mean": 2.037, "standard_error": 0.003, "cells": 6}, "formation_energy_ev_per_atom": {"mean": -1.734, "standard_error": 0.003, "cells": 6}, "reuss_lower_bound_on_youngs_modulus_gpa": 94.905, "neighbours": {"Ge": {"O": {"number": 4.488, "median_distance_angstrom": 1.791}}, "In": {"O": {"number": 6.0, "median_distance_angstrom": 2.173}}, "O": {"Ge": {"number": 0.485, "median_distance_angstrom": 1.791}, "In": {"number": 0.482, "median_distance_angstrom": 2.173}, "Sn": {"number": 1.93, "median_distance_angstrom": 2.065}}, "Sn": {"O": {"number": 5.818, "median_distance_angstrom": 2.065}}}, "spectrum": {"note": "Near and below the gap it includes the defect states that so fast a quench leaves.", "photon_energy_ev": [1.4, 1.9, 2.4, 2.9, 3.4, 3.9, 4.4, 4.9, 5.4], "epsilon_2": [0.0, 0.0, 0.027, 0.146, 0.389, 0.709, 0.954, 1.288, 1.468]}, "notes_on_the_results": {"remarks": ["HSE06's highest filled and lowest empty levels at Γ, which may be a defect's, lie 2.37, 2.11, 2.43, 2.51 eV apart in the cells. It puts the six levels on each side of the gap 1.14 eV further apart, on average, than r²SCAN does.", "Tauc's line is fitted to the cells' mean r²SCAN spectrum of independent electrons, raised by that much, where α is 30,000 to 200,000 cm⁻¹. α first reaches 10,000 cm⁻¹ at 2.95 eV and 100,000 cm⁻¹ at 4.45 eV.", "The cells' own indices are 2.096, 2.107, 2.087, 2.017, and those cells' mean density is 6.177 g/cm³."]}, "run_times": ["r²SCAN response to a field in our DFT code, 4 runs (97 to 102 atoms): 27 to 36 s each on one H100."]}